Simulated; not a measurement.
{"material": "amorphous B₆₇N₃₃ at 2.157 g/cm³", "family": "covalent amorphous films", "design": {"base": "B", "second": "N", "second_percent": 33, "third": null, "third_percent": 0, "fourth": null, "fourth_percent": 0, "packing": 68}, "nominal_atomic_percent": {"B": 67.0, "N": 33.0}, "method": "One cell of this glass, which learned potentials quenched from the melt and DFT then relaxed. One cell's values scatter about the glass's. Springs hindered gas molecules from forming while it was hot, and where there is Si they also hinder any O from bonding to C or H. The density is an input. So fast a quench leaves far more dangling bonds than a real film has, and the composition may really crystallise or unmix. VASP then calculated the cells in r²SCAN+rVV10 at one k-point, without spin. A cell counts as relaxed if no force is over 0.15 eV/Å. A learned potential proposes how the ions follow a strain or a field, and directions in which it slides are pinned. That can leave one cell's modulus a fifth too high. The moduli are Voigt's averages, an upper bound. Neighbours are counted within 0.4 Å of the sum of their covalent radii but not across four-membered rings, and their means are over the atoms other than hydrogen. The mean bond length averages each kind of bond's median, and leaves out bonds to hydrogen. The formation energy is from the elements' crystals and molecules, whose runs had their own cutoff and k-meshes, with no correction. The electrons' responses are plain r²SCAN's. The spectrum is of independent electrons on a finer mesh, with the empty bands raised by HSE06's shift. The index is at 633 nm, from ε∞ in a finite field, with that spectrum's dispersion. A defect's absorption can pull a cell's index below √ε∞.", "check_against_measurements": {"summary": "Against measurements on deposited films, at their measured densities, this method's mean error, and its root-mean-square error in a change, were: Young's modulus 15% high and 31% (9 cases, and 4 with no value); index 31% high and 76% (10 cases, and 7 with no value); dielectric constant κ 4% low and 23% (13 cases, and 1 with no value). Over amorphous materials of all sorts, they were 1% high and 2% for 50 bond lengths, and 1% high and 13% for 53 coordination numbers. The index did no better than predicting no change. No formation energy or thermal conductivity was compared.", "properties": {"Young's modulus": {"bar": "missed, with an error in a change of 31%, against a bar of 22% and 143% for predicting no change", "least_change_taken_as_resolved": "37%"}, "dielectric constant κ": {"bar": "missed, with an error in a change of 23%, against a bar of 15% and 40% for predicting no change", "least_change_taken_as_resolved": "27%"}, "mean bond length": {"bar": "missed, with an error in a change of 2.7% among films, against a bar of 2% and 22% for predicting no change", "least_change_taken_as_resolved": "4%"}, "mean coordination number": {"bar": "missed, with an error in a change of 13% (15% among films), against a bar of 10% and 69% for predicting no change", "least_change_taken_as_resolved": "17%"}}, "failed": {"refractive index": "an error in a change of 76%, against a bar of 3.5% and 18% for predicting no change"}}, "atoms_in_the_cell": {"B": 67, "N": 33}, "density_g_per_cm3": 2.157, "youngs_modulus_gpa": 260.351, "mean_coordination": 3.86, "mean_bond_length_angstrom": 1.606, "formation_energy_ev_per_atom": -0.449, "pressure_gpa": -1.353, "bulk_modulus_gpa": 157.083, "shear_modulus_gpa": 106.373, "hse06_gap_between_levels_at_gamma_ev": 0.739, "failures": ["It gave no response to a field. Its ε∞ was very uneven or far too large, as a level in the gap can make it, and is left out."], "structure_from_the_learned_potential": {"cubic_cell_side_angstrom": 9.703, "positions_angstrom": {"B": [[0.852, 5.342, 3.979], [3.965, 7.354, 0.453], [6.821, 8.573, 8.73], [6.087, 4.176, 8.851], [8.679, 3.946, 7.793], [5.513, 5.355, 2.829], [8.982, 9.438, 8.099], [4.837, 9.227, 6.055], [3.839, 1.878, 1.61], [8.281, 7.392, 6.977], [5.678, 6.529, 1.048], [1.049, 7.887, 7.097], [6.498, 3.989, 3.643], [9.095, 4.117, 0.377], [2.368, 2.353, 3.549], [2.382, 1.809, 8.745], [5.619, 7.658, 9.473], [4.718, 6.469, 4.752], [2.692, 0.113, 2.775], [3.881, 1.998, 9.502], [7.253, 2.473, 9.428], [8.754, 8.541, 2.667], [5.418, 4.82, 0.688], [6.003, 7.979, 6.185], [7.053, 3.834, 7.325], [5.748, 6.889, 7.712], [6.645, 7.39, 3.489], [4.31, 0.024, 2.13], [2.374, 6.512, 5.478], [0.115, 5.61, 6.264], [3.468, 3.182, 8.228], [4.275, 7.545, 8.445], [1.127, 4.824, 8.605], [3.992, 2.496, 6.614], [7.307, 5.695, 5.373], [4.97, 2.13, 8.028], [2.635, 1.575, 6.766], [6.584, 0.043, 3.156], [4.24, 0.555, 8.691], [4.237, 0.404, 0.595], [4.425, 4.717, 8.864], [5.683, 3.795, 5.11], [4.308, 9.499, 4.53], [7.761, 0.921, 0.261], [1.544, 8.757, 1.916], [8.996, 3.835, 4.447], [5.884, 5.259, 7.557], [1.13, 1.871, 1.435], [1.256, 5.135, 1.536], [0.018, 2.397, 3.698], [5.616, 3.821, 2.112], [6.258, 2.474, 2.881], [3.101, 8.729, 1.335], [1.495, 0.566, 7.537], [0.04, 1.946, 8.872], [3.013, 5.695, 3.163], [3.389, 6.19, 8.91], [2.09, 1.098, 5.123], [4.393, 0.802, 7.03], [8.598, 4.879, 2.583], [3.549, 8.984, 7.483], [3.91, 2.806, 3.975], [3.751, 5.609, 0.787], [8.324, 1.354, 1.817], [6.813, 3.739, 0.869], [2.801, 4.788, 8.422], [4.378, 7.651, 6.752]], "N": [[6.941, 7.866, 7.375], [4.497, 3.036, 5.275], [1.262, 6.671, 6.379], [4.355, 5.75, 3.593], [0.304, 5.2, 2.645], [6.325, 2.759, 8.191], [8.747, 3.058, 9.052], [0.267, 4.677, 5.082], [0.244, 8.494, 2.174], [6.204, 6.939, 4.923], [0.076, 0.901, 7.861], [6.37, 4.602, 6.176], [7.107, 1.307, 2.734], [6.291, 6.552, 2.424], [2.392, 1.85, 2.18], [5.148, 9.514, 3.351], [2.668, 5.301, 1.805], [8.098, 4.393, 1.337], [0.671, 4.743, 0.272], [7.496, 8.59, 3.234], [9.36, 8.192, 7.469], [1.203, 1.886, 0.009], [0.103, 4.754, 7.583], [8.42, 6.286, 6.115], [7.836, 9.5, 9.025], [2.024, 8.932, 7.415], [2.884, 0.154, 4.274], [4.724, 2.64, 2.663], [1.217, 1.97, 4.362], [2.056, 6.051, 4.15], [9.574, 1.926, 2.259], [3.757, 6.799, 5.726], [7.83, 4.67, 3.939]]}}, "structure_relaxed_by_dft": {"cubic_cell_side_angstrom": 9.703, "positions_angstrom": {"B": [[0.857, 5.279, 4.014], [3.901, 7.372, 0.473], [6.809, 8.607, 8.725], [6.066, 4.17, 8.82], [8.671, 3.929, 7.807], [5.487, 5.422, 2.767], [8.966, 9.44, 8.099], [4.82, 9.226, 6.076], [3.848, 1.898, 1.55], [8.283, 7.38, 6.992], [5.863, 6.567, 1.029], [1.032, 7.867, 7.094], [6.494, 3.993, 3.639], [9.111, 4.085, 0.381], [2.437, 2.148, 3.571], [2.389, 1.79, 8.765], [5.612, 7.687, 9.48], [4.726, 6.475, 4.752], [2.71, 0.183, 2.745], [3.876, 2.061, 9.5], [7.226, 2.477, 9.439], [8.785, 8.53, 2.752], [5.44, 4.91, 0.689], [6.009, 7.966, 6.202], [7.078, 3.816, 7.306], [5.726, 6.891, 7.699], [6.683, 7.394, 3.524], [4.319, 0.024, 2.147], [2.378, 6.476, 5.496], [0.101, 5.591, 6.282], [3.46, 3.203, 8.184], [4.266, 7.551, 8.482], [1.149, 4.797, 8.6], [3.987, 2.502, 6.592], [7.305, 5.703, 5.372], [4.956, 2.137, 8.029], [2.584, 1.67, 6.887], [6.604, 0.062, 3.161], [4.135, 0.583, 8.687], [4.144, 0.277, 0.567], [4.422, 4.778, 8.891], [5.676, 3.804, 5.102], [4.323, 9.561, 4.551], [7.753, 0.94, 0.279], [1.553, 8.715, 1.915], [8.975, 3.843, 4.428], [5.934, 5.26, 7.514], [1.138, 1.851, 1.413], [1.271, 5.066, 1.553], [0.013, 2.41, 3.686], [5.619, 3.853, 2.096], [6.272, 2.481, 2.818], [3.107, 8.747, 1.348], [1.416, 0.554, 7.394], [0.047, 1.94, 8.831], [3.011, 5.705, 3.176], [3.38, 6.206, 8.963], [2.017, 1.153, 5.211], [4.389, 0.809, 7.044], [8.594, 4.881, 2.572], [3.516, 8.983, 7.427], [3.948, 2.747, 3.956], [3.702, 5.617, 0.824], [8.346, 1.368, 1.808], [6.805, 3.786, 0.837], [2.822, 4.766, 8.407], [4.372, 7.641, 6.757]], "N": [[6.947, 7.878, 7.388], [4.516, 3.006, 5.263], [1.264, 6.641, 6.403], [4.36, 5.837, 3.555], [0.316, 5.101, 2.674], [6.314, 2.762, 8.176], [8.742, 3.02, 9.061], [0.25, 4.638, 5.111], [0.277, 8.45, 2.256], [6.213, 6.938, 4.934], [0.045, 0.906, 7.792], [6.383, 4.599, 6.164], [7.115, 1.31, 2.687], [6.344, 6.59, 2.426], [2.409, 1.739, 2.14], [5.158, 9.569, 3.361], [2.671, 5.256, 1.834], [8.104, 4.419, 1.313], [0.704, 4.694, 0.281], [7.518, 8.61, 3.301], [9.358, 8.175, 7.5], [1.201, 1.843, 9.68], [0.099, 4.736, 7.603], [8.419, 6.282, 6.122], [7.83, 9.524, 9.032], [2.001, 8.944, 7.345], [2.906, 0.33, 4.29], [4.724, 2.647, 2.62], [1.206, 1.99, 4.378], [2.057, 5.999, 4.178], [9.599, 1.94, 2.242], [3.76, 6.762, 5.748], [7.806, 4.696, 3.936]]}}, "run_times": ["melt and quenches on learned NEPs in LAMMPS, and an anneal on PET-MAD-S 1.6, 6 runs (100 atoms): 5,271 to 5,861 s each on 4 vCPUs (AMD EPYC).", "r²SCAN+rVV10 relaxation in VASP, 5 runs (100 atoms): 423 to 966 s each on 16 vCPUs (AMD EPYC).", "r²SCAN response to a field in VASP, 4 runs (100 atoms): 633 to 1,695 s each on 16 vCPUs (AMD EPYC, Intel Xeon).", "r²SCAN response to a field in VASP (again, by damped steps, as the Born charges had missed their sum rule), with no result: 4,628 s on 16 vCPUs (AMD EPYC).", "r²SCAN+rVV10 force constants in VASP, 4 runs (100 atoms): 361 to 597 s each on 16 vCPUs (AMD EPYC, Intel Xeon).", "r²SCAN+rVV10 elastic constants in VASP, 5 runs (100 atoms): 625 to 1,078 s each on 16 vCPUs (AMD EPYC, Intel Xeon).", "HSE06 levels in VASP, 4 runs (100 atoms): 50 to 71 s each on 16 vCPUs (AMD EPYC).", "r²SCAN optical spectrum in VASP, 4 runs (100 atoms): 267 to 278 s each on 16 vCPUs (AMD EPYC).", "r²SCAN response to a field in VASP (again, by damped steps, as the Born charges had missed their sum rule) (100 atoms): 2,973 s on 16 vCPUs (AMD EPYC)."]}